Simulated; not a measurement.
{"material": "amorphous Ge₅Se₈₅Te₁₀", "family": "infrared chalcogenide glasses", "design": {"base": "Se", "second": "Ge", "second_percent": 5, "third": "Te", "third_percent": 10, "fourth": null, "fourth_percent": 0}, "nominal_atomic_percent": {"Ge": 5.0, "Se": 85.0, "Te": 10.0}, "method": "One cell of this glass, which learned potentials quenched from the melt and DFT then relaxed. One cell's values scatter about the glass's. The melts were cooled under a load, which was chosen to bring six trial glasses near their measured densities. So fast a quench leaves more disorder than a real glass has, and the composition may really crystallise or unmix. VASP then calculated the cells in r²SCAN+rVV10 at one k-point, without spin. A cell counts as relaxed if no force is over 0.15 eV/Å. A learned potential proposes how the ions follow a strain or a field, and directions in which it slides are pinned. That can leave one cell's modulus a fifth too high. The moduli are Voigt's averages, an upper bound. Neighbours are counted within 0.4 Å of the sum of their covalent radii but not across four-membered rings, and their means are over the atoms. The mean bond length averages each kind of bond's median. The formation energy is from the elements' crystals and molecules, whose runs had their own cutoff and k-meshes, with no correction. The electrons' responses are plain r²SCAN's. The spectrum is of independent electrons on a finer mesh, with the empty bands raised by HSE06's shift. Tauc's line is fitted where α is 100,000 to 400,000 per cm. The index is at 1550 nm, from that spectrum alone. The index leaves out the defects' absorption, below the Tauc gap or under 0.25 eV in r²SCAN. A nearly gapless cell's index can be a fifth from the others'.", "check_against_measurements": {"summary": "Against measurements on chalcogenide films and glasses, this method's mean error, and its root-mean-square error in a change, were: density 3% low and 4% (32 cases, and 1 with no value); Young's modulus 14% low and 20% (32 cases); index 7% high and 11% (18 cases); dielectric constant κ 4% high and 24% (8 cases, and 2 with no value); Tauc gap 22% low and 29% (27 cases). Over amorphous materials of all sorts, they were 1% high and 2% for 50 bond lengths, and 1% high and 13% for 53 coordination numbers. Between like materials the Tauc gap did no better than predicting no change. There were too few cases to judge dielectric constant κ. No formation energy or thermal conductivity was compared.", "properties": {"density": {"bar": "met", "least_change_taken_as_resolved": "10%"}, "Young's modulus": {"bar": "missed, with an error in a change of 20%, against a bar of 13% and 44% for predicting no change", "least_change_taken_as_resolved": "22%"}, "refractive index": {"bar": "missed, with an error in a change of 11%, against a bar of 3.5% and 22% for predicting no change", "least_change_taken_as_resolved": "13%"}, "mean bond length": {"bar": "missed, with an error in a change of 2.7% among films, against a bar of 2% and 22% for predicting no change", "least_change_taken_as_resolved": "4%"}, "mean coordination number": {"bar": "missed, with an error in a change of 13% (15% among films), against a bar of 10% and 69% for predicting no change", "least_change_taken_as_resolved": "17%"}}, "failed": {"Tauc gap, between like materials": "an error in a change of 29%, against a bar of 9% and 24% for predicting no change"}}, "atoms_in_the_cell": {"Ge": 5, "Se": 85, "Te": 10}, "density_g_per_cm3": 4.392, "youngs_modulus_gpa": 11.689, "mean_coordination": 2.12, "mean_bond_length_angstrom": 2.406, "formation_energy_ev_per_atom": 0.05, "static_dielectric_constant": 11.347, "refractive_index": 2.808, "tauc_gap_ev": 1.33, "bulk_modulus_gpa": 11.332, "shear_modulus_gpa": 4.401, "electronic_dielectric_constant": 7.742, "hse06_gap_between_levels_at_gamma_ev": 1.398, "failures": [], "structure_from_the_learned_potential": {"cubic_cell_side_angstrom": 14.689, "positions_angstrom": {"Ge": [[6.432, 2.885, 1.316], [14.64, 10.447, 1.393], [3.561, 2.098, 0.625], [7.017, 7.525, 9.391], [9.605, 1.995, 1.232]], "Se": [[5.28, 3.2, 6.556], [8.125, 6.93, 1.395], [14.462, 1.876, 12.994], [12.481, 4.129, 4.407], [7.226, 14.523, 6.131], [6.338, 13.201, 8.789], [11.834, 1.628, 0.583], [14.37, 5.366, 10.19], [10.928, 5.873, 7.371], [4.378, 2.731, 4.502], [9.272, 3.384, 9.06], [12.864, 8.861, 4.251], [3.574, 7.326, 2.976], [9.622, 3.822, 2.783], [3.952, 12.54, 13.885], [4.14, 1.197, 9.43], [9.812, 9.611, 6.093], [13.74, 12.1, 9.102], [13.776, 10.716, 13.895], [7.306, 9.676, 8.432], [8.8, 7.131, 10.88], [2.439, 2.642, 10.058], [5.447, 9.483, 6.977], [0.69, 10.36, 6.232], [10.666, 13.433, 2.11], [1.466, 2.003, 1.729], [13.317, 10.533, 7.279], [4.59, 4.25, 0.695], [2.629, 1.16, 4.938], [9.055, 1.172, 5.688], [7.42, 3.366, 3.459], [8.911, 6.585, 6.408], [5.32, 9.331, 1.055], [0.827, 6.176, 5.126], [9.944, 11.86, 5.475], [0.526, 3.431, 0.165], [5.593, 6.676, 4.108], [13.266, 10.977, 3.289], [12.224, 4.38, 13.123], [12.131, 0.499, 2.678], [8.673, 14.673, 2.211], [0.841, 13.406, 8.378], [9.858, 9.858, 13.744], [12.349, 13.933, 5.683], [7.861, 1.732, 10.037], [1.917, 3.907, 8.112], [8.787, 13.024, 9.221], [10.817, 0.397, 7.051], [10.165, 9.069, 10.064], [2.171, 5.546, 3.223], [6.72, 11.244, 0.81], [0.817, 7.382, 10.568], [1.704, 10.914, 11.052], [8.782, 11.937, 11.233], [5.493, 12.044, 10.618], [10.562, 8.558, 4.108], [11.947, 13.546, 12.5], [0.72, 8.193, 1.506], [1.633, 12.13, 1.513], [6.343, 7.52, 14.625], [8.181, 13.526, 12.872], [3.069, 10.97, 3.053], [7.116, 5.8, 7.724], [4.84, 7.737, 10.319], [2.999, 10.734, 9.056], [0.007, 0.834, 7.861], [5.864, 2.861, 10.401], [8.063, 2.831, 14.305], [5.335, 0.77, 1.495], [13.299, 13.056, 14.317], [1.822, 7.258, 12.673], [13.345, 0.013, 11.052], [3.289, 1.605, 13.005], [4.429, 12.735, 3.677], [1.994, 9.089, 7.695], [14.177, 0.726, 5.58], [14.651, 4.035, 5.319], [11.856, 7.21, 1.27], [12.323, 5.852, 11.332], [10.705, 2.665, 12.376], [11.268, 3.774, 6.385], [8.519, 10.836, 2.197], [11.39, 9.448, 12.024], [1.41, 0.247, 13.291], [7.125, 4.97, 11.754]], "Te": [[6.335, 9.064, 4.604], [4.026, 5.202, 7.569], [10.0, 7.292, 14.346], [3.629, 13.754, 5.901], [4.786, 5.849, 12.07], [14.159, 7.341, 14.143], [11.349, 2.035, 10.03], [7.642, 12.308, 4.459], [5.597, 13.891, 12.378], [3.266, 10.202, 12.935]]}}, "structure_relaxed_by_dft": {"cubic_cell_side_angstrom": 14.67, "positions_angstrom": {"Ge": [[6.852, 3.038, 1.462], [14.405, 10.412, 1.369], [4.075, 1.908, 0.677], [6.957, 7.366, 9.456], [10.145, 3.106, 1.806]], "Se": [[5.284, 3.077, 6.709], [7.495, 6.784, 1.271], [0.191, 2.023, 13.2], [12.305, 4.105, 4.515], [7.003, 0.164, 6.412], [6.929, 12.774, 9.239], [12.438, 3.254, 1.181], [14.301, 5.389, 9.929], [10.763, 6.091, 7.356], [4.427, 2.606, 4.612], [8.945, 2.681, 8.443], [12.51, 8.74, 4.147], [3.457, 7.202, 2.792], [9.394, 4.907, 3.195], [3.724, 12.384, 13.803], [3.865, 0.854, 9.315], [9.282, 9.478, 5.724], [13.713, 12.014, 8.879], [13.546, 10.59, 13.834], [7.333, 9.484, 8.428], [8.862, 6.818, 10.751], [2.255, 2.419, 9.905], [5.215, 9.384, 7.222], [0.567, 10.042, 6.226], [11.032, 14.52, 1.427], [2.005, 1.841, 1.859], [13.119, 10.51, 7.114], [4.903, 4.15, 0.671], [2.753, 1.022, 5.112], [8.852, 1.474, 6.233], [7.443, 3.636, 3.715], [8.675, 6.485, 6.372], [5.561, 9.874, 1.346], [0.832, 5.919, 5.141], [9.626, 11.799, 5.612], [1.142, 3.395, 0.349], [5.501, 6.883, 4.024], [13.081, 10.87, 3.315], [12.092, 4.429, 12.711], [13.018, 1.013, 1.848], [9.611, 1.047, 2.904], [0.803, 13.261, 7.968], [9.283, 9.325, 13.761], [12.06, 13.841, 5.264], [7.683, 1.394, 9.861], [1.82, 3.723, 7.966], [9.222, 12.962, 9.943], [10.849, 0.096, 6.968], [9.944, 8.917, 10.068], [2.156, 5.378, 3.2], [6.828, 11.737, 0.635], [0.834, 7.279, 10.646], [1.414, 10.701, 11.172], [8.863, 12.579, 12.243], [6.078, 11.137, 10.725], [10.229, 8.562, 3.74], [12.258, 13.635, 12.199], [0.561, 8.187, 1.6], [1.275, 12.241, 1.601], [5.97, 7.995, 14.606], [7.417, 14.253, 12.903], [2.582, 10.989, 3.178], [6.942, 5.681, 7.766], [4.899, 7.594, 10.586], [2.75, 10.442, 9.201], [14.564, 0.672, 7.41], [5.658, 2.55, 10.179], [8.665, 3.274, 14.602], [6.004, 0.812, 1.572], [13.263, 13.006, 14.168], [1.701, 6.767, 12.768], [13.904, 0.261, 10.988], [3.709, 1.325, 13.032], [4.338, 12.468, 3.57], [1.687, 8.804, 7.864], [13.986, 0.579, 5.129], [14.558, 3.775, 5.128], [11.404, 6.567, 1.206], [12.161, 5.824, 10.835], [10.838, 2.543, 11.964], [11.377, 3.934, 6.684], [8.83, 11.756, 1.833], [10.931, 9.512, 12.152], [1.66, 0.206, 13.367], [7.196, 4.501, 11.444]], "Te": [[5.645, 9.332, 4.74], [3.928, 5.093, 7.569], [9.543, 6.727, 14.269], [3.895, 13.571, 5.836], [5.197, 5.69, 12.351], [14.197, 7.124, 14.224], [12.002, 1.619, 9.937], [7.982, 12.95, 4.034], [5.146, 13.317, 11.825], [3.014, 10.04, 13.044]]}}, "run_times": ["melt and quench on a learned NEP in LAMMPS, and an anneal on PET-MAD-S 1.6, 6 runs (100 atoms): 1,049 to 1,454 s each on 4 vCPUs (AMD EPYC).", "r²SCAN+rVV10 relaxation in VASP, 6 runs (100 atoms): 1,547 to 4,330 s each on 16 vCPUs (AMD EPYC, Intel Xeon).", "r²SCAN response to a field in VASP, 3 runs (100 atoms): 2,254 to 2,890 s each on 16 vCPUs (AMD EPYC).", "r²SCAN+rVV10 force constants in VASP, 3 runs (100 atoms): 589 to 682 s each on 16 vCPUs (AMD EPYC).", "r²SCAN+rVV10 elastic constants in VASP, 6 runs (100 atoms): 927 to 1,599 s each on 16 vCPUs (AMD EPYC, Intel Xeon).", "HSE06 levels in VASP, 4 runs (100 atoms): 192 to 347 s each on 16 vCPUs (AMD EPYC).", "r²SCAN optical spectrum in VASP, 4 runs (100 atoms): 670 to 797 s each on 16 vCPUs (AMD EPYC).", "r²SCAN response to a field in VASP, with no result: 98 s on 16 vCPUs (AMD EPYC)."]}